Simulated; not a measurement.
{"formula": "Ca2Pb3(AsO4)3Cl", "space_group": "P6_3/m", "property": "relaxed structure and formation energy", "method": {"name": "r²SCAN", "program": "dft", "known_error": "On oxides and halides in our tests, it missed measured formation enthalpies by 0.07 eV per atom and volumes by 1% on average. Its competing phases and elements may have used any of our builds. Put on one zero, their energies agreed within 0.13 meV per atom in nine of ten, but about one magnetic run in fifty ended in another state."}, "notes": ["A learned potential took the relaxation's first steps, and DFT finished it. No distortion of lower symmetry was looked for, except any that an order of spins or orbitals brings, so the crystal may be unstable against one.", "The values with spin–orbit coupling rest on a further run, with no atom moved. All the others leave it out. In our tests on four compounds of Pb, formation energies lay 0.12 eV per atom below measured enthalpies on average without the coupling, and 0.03 below with it.", "The hull is built from a list of measured and predicted phases of these elements, in the same method. Most of those were relaxed by a learned potential and then loosely by DFT, which in a few left the potential's cell as it was.", "Without spin–orbit coupling, which lowers free atoms of Tl, Pb, Bi and Po, the cohesive energy is too high.", "A label such as O1 counts that element's sites, in the structure's order.", "Our list of phases has no other structure of this formula, so none was compared.", "The gap in r²SCAN is typically 20 to 30% too narrow, by our tests.", "With spin–orbit coupling a gap in r²SCAN is usually too narrow, so it needn't be nearer the real one than the gap without."], "caution": "Some of these results are doubtful; see the notes after them.", "values": {"formation_energy_eV_per_atom": -1.92, "energy_above_hull_meV_per_atom": 0, "cohesive_energy_eV_per_atom": 4.62, "band_gap_eV": 4.0, "gap_is_direct": false, "least_direct_gap_eV": 4.16, "density_g_per_cm3": 5.95, "volume_Å3_per_atom": 15.32, "magnetic_order": "none", "formation_energy_with_spin_orbit_eV_per_atom": -1.87, "band_gap_with_spin_orbit_eV": 3.58, "least_direct_gap_with_spin_orbit_eV": 3.72, "dimensions_of_bonding": 3, "is_polar": false, "nearest_neighbours_Å": {"As–O": 1.68, "Pb–O": 2.38, "Ca–O": 2.42, "Pb–Cl": 3.11}, "neighbours": {"Ca": "9 O (3 at 2.42, 3 at 2.51 and 3 at 2.87 Å)", "Pb": "5 O (1 at 2.38, 2 at 2.53 and 2 at 2.62 Å) and 2 Cl at 3.11 Å", "As": "4 O (1 at 1.68, 2 at 1.69 and 1 at 1.71 Å) [AsO₄ tetrahedron, angles 104 to 115°]", "O1": "1 As at 1.68 Å and 2 Ca at 2.42 Å", "O2": "1 As at 1.71 Å, 1 Pb at 2.38 Å and 2 Ca at 2.51 Å", "O3": "1 As at 1.69 Å, 2 Pb at 2.53 and 2.62 Å and 1 Ca at 2.87 Å", "Cl": "6 Pb at 3.11 Å"}, "shortest_distances_of_other_pairs_Å": {"Pb–As": 3.27, "Ca–Ca": 3.46}, "lowest_mixture_of_other_formulas": [{"formula": "Pb5(AsO4)3Cl", "space_group": "P6_3/m", "share_of_atoms": 0.6, "formation_energy_eV_per_atom": -1.476, "structure_is_from": "the Materials Project"}, {"formula": "Ca5(AsO4)3Cl", "space_group": "P6_3", "share_of_atoms": 0.4, "formation_energy_eV_per_atom": -2.551, "structure_is_from": "the Materials Project"}], "energy_above_that_mixture_meV_per_atom": -14}, "measured": ["Measured: density 5.82 g/cm³ (hedyphane, single crystal, specific gravity, natural mineral).", "Measured: density 5.81 g/cm³ (hedyphane, average value for the mineral).", "Measured: volume 15.23 Å³/atom (diffraction)."], "structure": {"cell": {"a": 10.224, "c": 7.109}, "sites": [["Ca", "4f", "1/3", "2/3", 0.0067], ["Pb", "6h", 0.2612, 0.0238, 0.25], ["As", "6h", 0.4232, 0.392, 0.25], ["O", "6h", 0.1525, 0.6293, 0.25], ["O", "6h", 0.5298, 0.1455, 0.25], ["O", "12i", 0.0889, 0.3655, 0.5603], ["Cl", "2b", 0, 0, 0]], "relaxed_in": "r²SCAN", "before_relaxation": {"source": "a calculated one from the Materials Project", "space_group": "P6_3/m", "cell": {"a": 10.397, "c": 7.181}, "sites": [["Ca", "4f", "1/3", "2/3", 0.0062], ["Pb", "6h", 0.262, 0.0265, 0.25], ["As", "6h", 0.421, 0.3913, 0.25], ["O", "6h", 0.1549, 0.6335, 0.25], ["O", "6h", 0.5308, 0.1448, 0.25], ["O", "12i", 0.089, 0.3635, 0.5593], ["Cl", "2b", 0, 0, 0]]}}, "notes_on_the_results": {"notes": ["Through its 9 O, Ca shares faces with 2 Ca, edges with 3 Pb and 3 As, and corners with 3 Pb and 3 As. Through its 5 O and 2 Cl, Pb shares edges with 2 Ca, 6 Pb and 1 As, and corners with 2 Ca, 2 Pb and 3 As. Through its 4 O, As shares edges with 2 Ca and 1 Pb, and corners with 2 Ca and 3 Pb.", "The formation energy is relative to fcc Ca, fcc Pb, black As (not its usual form), O₂ molecules and Cl₂ molecules.", "The relaxed crystal is itself among the listed phases, one from the Materials Project, and the Materials Project or the COD lists a sample in its space group.", "No moments survive from a start with parallel spins.", "The band gap is indirect, from a point near k = (0, 0, 0.33) to M. The least direct gap lies at M. Here k is in the reciprocal axes of the conventional cell.", "Its band edges weren't searched for again with spin–orbit coupling, so its gap with that may be too wide."]}, "run_times": {"relaxation_and_ground_state": ["The learned potential PET-MAD, first guess at the structure, which DFT may not use (42 atoms): 10 s on 4 vCPUs (AMD EPYC).", "r²SCAN single point (42 atoms, 36 k-points, spin-polarised): 24 s on 16 vCPUs (AMD EPYC).", "r²SCAN single point (42 atoms, 12 k-points): 16 s on 4 vCPUs (AMD EPYC).", "r²SCAN relaxation, 2 runs (42 atoms): 27 s (36 k-points, 7 steps) and 28 s (96 k-points, 2 steps) on 16 vCPUs (AMD EPYC).", "r²SCAN single point with band energies, 2 runs (42 atoms, 36 k-points): 15 s (bands at 13 k-points) and 25 s (bands at 29 k-points) on 16 vCPUs (AMD EPYC).", "r²SCAN+SOC single point with band energies (42 atoms, 12 k-points, bands at 9 k-points): 34 s on 16 vCPUs (AMD EPYC).", "Together these used 43 vCPU-minutes."]}}